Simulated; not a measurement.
{"title": "The residual resistivity of W2N (fcc metal with ordered N in half of its octahedral holes) with Si on sites of W, 12.0 for each 100 of all its sites, which is 18% of its W sites", "composition, at.%": {"W": 54.7, "N": 33.3, "Si": 12.0}, "the perfect crystal": "W2N (fcc metal with ordered N in half of its octahedral holes), I4_1/amd (141)", "series": ["The residual resistivity of W2N (fcc metal with ordered N in half of its octahedral holes) with Si on sites of W", "The residual resistivity of W2N (fcc metal with ordered N in half of its octahedral holes) with defects, about 12 for each 100 of all the crystal's sites", "The residual resistivity of nitrides with Si on sites of the other element, about 12 for each 100 of all the crystal's sites"], "method": "The Kubo–Greenwood formula, summed by our own script on the levels and velocities of plane-wave PAW DFT in VASP 6.6.1, in r²SCAN, PBEsol and LDA, all on structures that PBEsol relaxed at 520 eV on 2×2×2 k-points. Each method has one self-consistent run on each cell, on 8 other inequivalent k-points, at 400 eV, with a Gaussian smearing of 0.1 eV and the PBE PAW datasets N, Si and W. The runs have no spin, and no moments were tried. A periodic cell conducts perfectly by itself, so each one's conductivity, as a mean over directions, was summed with an added scattering rate η of 0.1 to 0.5 eV (a Lorentzian's half width), and fitted to 1/(ρ + aη) + cη. The result is the cells' mean ρ, and the extrapolation is our own. The atoms are at rest, so it leaves out phonons, as well as grain boundaries, surfaces, spin–orbit coupling and localisation beyond the cell.", "structures found by": "Three supercells of different shapes each had 128 W and 64 N sites. In each, 23 random W atoms were replaced by Si. Each cell was shaken and relaxed on the learned potential PET-MAD, and PBEsol then relaxed its atoms and its cell. The disorder is frozen in, and wasn't annealed. We didn't calculate whether the crystal would hold so much, or would hold it in this form, so a real film may instead have other defects, clusters or a second phase.", "our tests": "We compared about 680 of our results with about 3 defects for each 100 sites, in PBEsol, with the dilute limit by another method and program, which they needn't match exactly. In hosts with ample carriers, about 530 defects with no spin gave a median of 0.99 times that limit, with four fifths between 0.78 and 1.22 times, and all between 0.3 and 2.5. Another 70 weak scatterers, whose limit is under 5 µΩ·cm, gave 0.8 to 2.3 times, and 34 that were run with spin 0.2 to 1.9. In semimetals and other hosts with few carriers, 46 gave 0.1 to 3.3 times. That leaves out the cases that we call unresolved and ten whose guests lay in another place, and no larger amount was compared. The functionals share these errors, so their spread is no bound on them.", "lab check": "This method narrowly passed its lab check on crystals. r²SCAN (or PBEsol, for three with moments) was off by a factor of 1.32 on average, where our limit for passing is 1.35, against the measured residual resistivities of 21 crystals with 2 to 26% of vacancies or solutes. It gave 0.6 to 1.3 times the measured value, but 3.5 times for one nitride whose perfect crystal is unstable. It put in the right order all ten pairs that differ only in amount, and whose measured values differ by over 20%. None had interstitials or exchanged atoms, and none was of NiAl, TiN, Ru, Mo, Rh or Ir.", "doubts": ["Some of these results are doubtful; see the notes after them."], "results": {"r²SCAN": {"the residual resistivity, in µΩ·cm": 169, "the same from each cell alone, µΩ·cm": [175, 168, 164], "the same from η of 0.2 to 0.6 eV, µΩ·cm": 171, "the same for the perfect crystal, which should give zero, µΩ·cm": 2.6, "states at the Fermi level, per eV and atom": 0.39, "the perfect crystal's states there": 0.56}, "PBEsol": {"the residual resistivity, in µΩ·cm": 163, "the same from each cell alone, µΩ·cm": [169, 162, 157], "the same from η of 0.2 to 0.6 eV, µΩ·cm": 163, "the same for the perfect crystal, which should give zero, µΩ·cm": 2.8, "states at the Fermi level, per eV and atom": 0.41, "the perfect crystal's states there": 0.6}, "LDA": {"the residual resistivity, in µΩ·cm": 162, "the same from each cell alone, µΩ·cm": [169, 161, 156], "the same from η of 0.2 to 0.6 eV, µΩ·cm": 162, "the same for the perfect crystal, which should give zero, µΩ·cm": 2.8, "states at the Fermi level, per eV and atom": 0.41, "the perfect crystal's states there": 0.6}}, "the methods' range, as % of their mean": 4, "the resistivity over the number of defects for each 100 of all the sites, µΩ·cm": {"r²SCAN": 14, "PBEsol": 14, "LDA": 14}, "each element's rough share of the states at the Fermi level within the atoms' spheres, in r²SCAN, %": {"W": 90, "N": 7, "Si": 3}, "the relaxed cells, in PBEsol": {"density, g/cm³": 15.3, "the perfect crystal's density, g/cm³": 17.8, "swelling over the perfect crystal with as many sites, % by volume (unsure by 0.5 points or more)": -0.4, "the largest principal strain of any cell against the perfect crystal, at equal volumes, % (unsure by up to 2 points)": 2.2, "rms move of the atoms from their sites, Å": 0.31, "shortest and typical distance from an atom of the first element to the nearest of the second, Å": {"Si–Si": [2.26, 2.59], "Si–N": [1.74, 1.86], "Si–W": [2.37, 2.5], "N–N": [2.46, 2.7], "N–W": [1.95, 2.07], "W–W": [2.53, 2.71]}}, "the first cell": {"vectors, Å": [[-6.464, -10.57, -3.901], [10.78, -6.362, -3.858], [2.195, -6.357, 11.676]], "atoms, Å": [["N", 2.17, -14.78, -4.01], ["N", 2.07, -12.39, -2.04], ["N", 2.02, -19.05, 4.04], ["N", 2.02, -17.06, 5.77], ["N", 4.41, -16.74, -0.08], ["N", 4.5, -14.97, 2.28], ["N", 6.38, -14.79, -3.82], ["N", 6.64, -12.73, -1.9], ["N", 6.67, -19.16, 3.8], ["N", 4.42, -10.67, -4.85], ["N", -4.13, -12.58, -0.03], ["N", 6.46, -16.92, -1.85], ["N", -2.28, -10.72, -3.9], ["N", -2.16, -8.5, -1.91], ["N", -1.91, -14.8, 3.86], ["N", -2.1, -12.64, 5.85], ["N", 0.48, -13.11, -0.08], ["N", 0.05, -10.58, 1.99], ["N", 1.96, -10.53, -3.93], ["N", 2.11, -8.38, -2.62], ["N", 2.33, -14.92, 3.92], ["N", 2.21, -12.93, 5.67], ["N", 4.47, -12.62, -0.22], ["N", 4.21, -10.64, 1.99], ["N", 6.68, -10.6, -3.84], ["N", 6.49, -8.56, -1.88], ["N", 6.5, -14.83, 4.02], ["N", 6.38, -12.77, 5.9], ["N", 8.63, -12.7, 0.06], ["N", 8.4, -10.56, 2.1], ["N", -2.05, -10.57, 4.06], ["N", 8.77, -14.81, 1.98], ["N", -0.15, -8.51, 0.05], ["N", 0.12, -6.31, 1.96], ["N", 0.05, -12.87, 7.86], ["N", -0.04, -10.7, 9.65], ["N", 2.22, -10.72, 3.68], ["N", 2.22, -8.22, 5.49], ["N", 4.35, -8.44, 0.05], ["N", 4.29, -6.37, 1.73], ["N", 4.28, -12.48, 7.76], ["N", 4.27, -10.63, 9.52], ["N", 6.47, -10.58, 3.99], ["N", 6.46, -8.52, 5.84], ["N", 8.5, -8.41, 0.04], ["N", 2.23, -16.95, -2.0], ["N", 8.76, -12.69, 8.1], ["N", 6.63, -4.16, -1.93], ["N", 10.72, -10.55, 3.81], ["N", 4.35, -19.26, 2.09], ["N", 0.12, -4.26, 0.18], ["N", 0.04, -2.13, 1.97], ["N", 0.02, -8.32, 8.63], ["N", 10.56, -12.18, 6.05], ["N", 2.26, -6.15, 3.73], ["N", -4.08, -14.7, 2.41], ["N", 4.36, -4.24, -0.02], ["N", -2.22, -12.68, -2.15], ["N", 4.12, -8.44, 7.61], ["N", -2.23, -16.91, 5.7], ["N", 0.53, -16.14, -0.17], ["N", 0.03, -14.81, 1.94], ["N", 2.13, -6.33, 10.86], ["N", 4.33, -14.76, -5.75], ["Si", 1.97, -15.13, -1.99], ["Si", 2.71, -14.76, 1.77], ["Si", 2.13, -19.08, 5.94], ["Si", 4.64, -18.68, 4.21], ["Si", 4.96, -17.04, 6.01], ["Si", 3.85, -12.84, -2.57], ["Si", 2.22, -12.63, -0.17], ["Si", 4.39, -10.67, -3.03], ["Si", 4.25, -15.06, 7.31], ["Si", 0.4, -6.27, 3.84], ["Si", -0.16, -10.01, 8.01], ["Si", 2.38, -8.51, 0.19], ["Si", 2.22, -8.9, 3.71], ["Si", 1.44, -10.55, 6.37], ["Si", 6.05, -10.55, 8.98], ["Si", 10.78, -9.15, 0.95], ["Si", 6.48, -6.01, -1.73], ["Si", 4.29, -21.0, 2.8], ["Si", -4.72, -14.76, 4.14], ["Si", 10.78, -11.26, 2.05], ["Si", 10.86, -14.83, 6.54], ["Si", 2.33, -6.35, 9.05], ["Si", -0.41, -14.68, -0.1], ["W", 4.31, -15.0, -3.65], ["W", 3.97, -14.52, -0.64], ["W", 1.88, -12.65, -4.21], ["W", -0.06, -12.62, -2.07], ["W", 4.53, -17.09, 2.07], ["W", 6.57, -16.9, 0.25], ["W", 6.65, -17.02, 3.79], ["W", 6.62, -14.81, -1.76], ["W", -2.17, -8.49, 0.18], ["W", 8.59, -14.81, -0.09], ["W", 6.54, -14.81, 1.89], ["W", 4.43, -12.66, -5.73], ["W", -2.06, -12.77, 7.92], ["W", 6.62, -12.72, -3.98], ["W", -4.16, -12.66, 2.1], ["W", -2.13, -12.61, 0.01], ["W", -1.97, -12.69, 3.78], ["W", 6.53, -19.22, 1.72], ["W", -2.14, -10.58, -1.83], ["W", -0.12, -10.65, -3.8], ["W", -0.1, -10.55, -0.1], ["W", -2.11, -10.61, 1.91], ["W", -1.97, -14.78, 5.93], ["W", 0.15, -14.85, 3.99], ["W", -0.05, -14.9, 7.68], ["W", -4.33, -8.47, -2.04], ["W", 0.02, -12.74, 2.0], ["W", 2.19, -12.8, 3.59], ["W", 0.14, -12.79, 5.77], ["W", 2.06, -10.3, -1.79], ["W", 4.51, -10.64, -0.07], ["W", 2.18, -10.75, 1.54], ["W", 2.11, -14.95, 6.03], ["W", 4.42, -15.19, 4.34], ["W", 0.01, -8.46, -2.11], ["W", 4.43, -12.8, 1.94], ["W", 6.52, -12.73, 0.16], ["W", 6.46, -12.73, 3.79], ["W", 4.27, -12.85, 5.77], ["W", 6.7, -10.61, -1.77], ["W", 8.76, -10.65, -3.78], ["W", 8.61, -10.58, 0.03], ["W", 6.4, -10.6, 1.9], ["W", 6.58, -14.88, 6.16], ["W", 8.61, -14.72, 4.11], ["W", 6.59, -8.45, -3.9], ["W", 4.26, -8.47, -2.05], ["W", 8.69, -12.69, 2.15], ["W", 10.73, -12.75, 4.07], ["W", 8.52, -12.64, 5.94], ["W", -1.77, -10.51, 6.18], ["W", 0.13, -10.72, 4.09], ["W", 8.49, -16.99, 5.85], ["W", 0.17, -8.49, 2.2], ["W", 0.13, -8.21, 5.4], ["W", -2.16, -6.38, -1.78], ["W", 2.11, -12.62, 7.79], ["W", -0.03, -6.39, -0.12], ["W", -2.04, -6.35, 1.86], ["W", 4.33, -10.75, 4.11], ["W", 3.85, -10.51, 7.27], ["W", 2.18, -10.66, 9.68], ["W", 4.25, -8.51, 2.18], ["W", 6.44, -8.53, 0.18], ["W", 6.45, -8.46, 3.79], ["W", 4.29, -8.32, 5.51], ["W", 2.07, -6.44, -1.9], ["W", 6.62, -12.69, 8.0], ["W", 4.35, -6.3, -0.4], ["W", 2.21, -6.45, 1.64], ["W", 6.4, -10.62, 6.04], ["W", 8.61, -10.55, 4.12], ["W", 8.48, -10.55, 7.75], ["W", 8.49, -8.42, 2.15], ["W", 4.22, -18.99, 0.01], ["W", 2.14, -19.04, 1.9], ["W", 8.78, -6.42, -3.66], ["W", 8.52, -6.35, -0.3], ["W", 6.32, -6.41, 1.88], ["W", 6.67, -21.35, 3.87], ["W", 2.25, -14.54, -6.15], ["W", 0.03, -4.15, 2.33], ["W", 2.14, -4.26, -0.02], ["W", 2.21, -4.08, 4.05], ["W", 1.97, -8.37, 7.61], ["W", 0.04, -1.99, -0.11], ["W", 8.72, -8.55, -1.99], ["W", 2.24, -6.2, 5.85], ["W", 4.31, -6.24, 3.86], ["W", -2.0, -16.9, 3.6], ["W", 4.27, -4.19, 2.06], ["W", 0.01, -14.79, -3.67], ["W", -2.1, -14.76, 1.83], ["W", 4.28, -8.48, 9.72], ["W", 6.4, -8.41, 7.9], ["W", -2.23, -12.78, -4.3], ["W", -4.31, -12.71, -2.09], ["W", 0.0, -16.88, 1.84], ["W", 2.36, -16.86, 0.27], ["W", 2.13, -16.99, 3.69], ["W", -0.03, -16.88, 5.7], ["W", 4.38, -17.0, -5.7], ["W", -4.42, -10.61, -3.89], ["W", -4.23, -10.55, -0.09], ["W", 4.35, -17.2, -2.21]]}, "notes_on_the_results": {"doubts": ["In our other runs this crystal has imaginary harmonic phonons in PBEsol, though those hadn't converged with their meshes, and the perfect supercell's atoms moved little here. ", "In the relaxation up to 18 of a cell's atoms on sites moved by over 0.6 Å, so many of its defects may have changed their form, and the name says only how they began.", "A relaxation stopped early, with forces of up to 0.39 eV/Å and pressures of up to 0.2 GPa."]}, "run_times": ["relaxations with the learned potential PET-MAD, and not DFT, 4 runs (192 atoms): 22 to 116 s each on 4 vCPUs (Intel Xeon).", "PBEsol relaxation, in VASP, 13 runs (192 atoms): 2,531 to 5,635 s each on 32 vCPUs (AMD EPYC, Intel Xeon).", "r²SCAN single point with optical matrix elements, in VASP, 6 runs (192 atoms): 1,267 to 2,121 s each on 32 vCPUs (AMD EPYC, Intel Xeon).", "PBEsol single point with optical matrix elements, in VASP, 6 runs (192 atoms): 1,005 to 1,634 s each on 32 vCPUs (AMD EPYC, Intel Xeon).", "LDA single point with optical matrix elements, in VASP, 6 runs (192 atoms): 734 to 1,587 s each on 32 vCPUs (AMD EPYC, Intel Xeon)."]}